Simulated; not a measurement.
{"material": "amorphous B₀.₇Sr₀.₃O₁.₃₅ on GaN", "family": "amorphous insulators on GaN and silicon carbide", "design": {"channel": "GaN", "host": "B", "guest": "Sr", "share": 0.3, "nitrogen": 0}, "what": "one periodic stack of amorphous B₀.₇Sr₀.₃O₁.₃₅ and GaN(0001), with two interfaces", "formula": "Ga120Sr16B38H18N120O82", "method": "Quenched from the melt with the learned potential PET-MAD, and partly relaxed in r²SCAN with the channel's inner planes held. The barriers use this stack's line-up, HSE06 edges for the channel, and dielectric-dependent PBE0 edges for the vibrating glass. The channel is two mirrored halves, whose backs are capped with hydrogen and face each other across a gap.", "check_against_measurements": {"summary": "Barriers for holes were compared with 18 photoemission values from three groups, mostly of simple oxides on GaN. A change of insulator within one group's values was 0.63 eV off, against 1.03 eV for predicting no change, but among the metal oxides alone it was hardly better than predicting no change. Barriers for electrons failed the same check (1.6 eV off, no better than no change), and oxynitrides, the interface's own dipole and the other properties are unchecked.", "properties": {"barrier for holes": {"bar": "missed, with an error in a change of 0.63 eV, where 0.5 was allowed and predicting no change gives 1.03", "least_change_taken_as_resolved": "0.65 eV"}}, "failed": {"barrier for electrons": "an error in a change of 1.63 eV, against a bar of 0.50 and 1.60 for predicting no change"}}, "known_limit": "Against 12 measured cases on GaN and SiC, ten of this method's conduction edges were within about 0.8 eV, as often high as low. MgO's was about 3 eV too low, and that of an oxide of Al and Ti 1.5 eV too high. So a change in the barrier for electrons between insulators was no better than predicting none.", "caveats": ["By our own rule, a cell is partly crystallised if its cations' strongest Bragg peak is over half a perfect crystal's. Glassy ones have 0.15 to 0.4 of it, and some lie between.", "The hybrid's gaps of these glasses can miss those of real films by about 2 eV either way. Silica's is 9.9 eV against a measured 8.9 (Afanas'ev and Stesmans, 2000), and MgO's barriers on GaN are 2.3 eV for holes and 0.1 for electrons, against a measured 1.2 and 2.8 (Supardan and colleagues, 2019)."], "quench_ps": 14.1, "partly_crystallised": false, "strongest_bragg_peak_of_the_cations": 0.169, "barriers_ev": {"electrons": 2.144, "holes": 2.63}, "r2scan_gap_at_one_k_point_ev": 2.002, "largest_force_left_ev_angstrom": 0.128, "structure_from_learned_potential": {"lattice_angstrom": [[9.567, 5.524, 0.0], [-9.567, 5.524, 0.0], [0.0, 0.0, 53.407]], "sites_fractional": [["Ga", 0.9998, 0.503, 0.5248], ["Ga", 0.1718, 0.8364, 0.5255], ["Ga", 0.993, 0.9867, 0.5262], ["Ga", 0.1608, 0.3298, 0.5257], ["Ga", 0.3325, 0.6634, 0.5243], ["Ga", 0.3307, 0.1648, 0.5242], ["Ga", 0.4918, 0.498, 0.5258], ["Ga", 0.6643, 0.8344, 0.5273], ["Ga", 0.4978, 0.0017, 0.5254], ["Ga", 0.6682, 0.3369, 0.5253], ["Ga", 0.8315, 0.6665, 0.5213], ["Ga", 0.8388, 0.1728, 0.5259], ["N", 0.1677, 0.6682, 0.5136], ["N", 0.3349, 0.002, 0.5115], ["N", 0.1594, 0.1595, 0.5142], ["N", 0.3267, 0.4932, 0.5122], ["N", 0.4996, 0.8354, 0.5138], ["N", 0.4996, 0.3348, 0.5142], ["N", 0.6614, 0.6664, 0.514], ["N", 0.8319, 0.9999, 0.5146], ["N", 0.6686, 0.1687, 0.5146], ["N", 0.8316, 0.4994, 0.5115], ["N", 0.0029, 0.8298, 0.5122], ["N", 0.001, 0.3383, 0.5127], ["Ga", 0.1668, 0.6672, 0.477], ["Ga", 0.3336, 1.0, 0.4761], ["Ga", 0.1654, 0.1656, 0.4773], ["Ga", 0.332, 0.4986, 0.4765], ["Ga", 0.5002, 0.834, 0.4772], ["Ga", 0.5002, 0.3338, 0.4771], ["Ga", 0.6647, 0.6668, 0.4769], ["Ga", 0.833, 0.9998, 0.4776], ["Ga", 0.667, 0.1669, 0.4774], ["Ga", 0.8333, 0.4993, 0.4758], ["Ga", 0.0018, 0.8339, 0.4762], ["Ga", 0.0006, 0.3343, 0.4767], ["N", 0.0, 0.5, 0.4647], ["N", 0.1667, 0.8333, 0.4647], ["N", 0.0, 0.0, 0.4647], ["N", 0.1667, 0.3333, 0.4647], ["N", 0.3333, 0.6667, 0.4647], ["N", 0.3333, 0.1667, 0.4647], ["N", 0.5, 0.5, 0.4647], ["N", 0.6667, 0.8333, 0.4647], ["N", 0.5, 0.0, 0.4647], ["N", 0.6667, 0.3333, 0.4647], ["N", 0.8333, 0.6667, 0.4647], ["N", 0.8333, 0.1667, 0.4647], ["Ga", 0.0, 0.5, 0.4281], ["Ga", 0.1667, 0.8333, 0.4281], ["Ga", 0.0, 0.0, 0.4281], ["Ga", 0.1667, 0.3333, 0.4281], ["Ga", 0.3333, 0.6667, 0.4281], ["Ga", 0.3333, 0.1667, 0.4281], ["Ga", 0.5, 0.5, 0.4281], ["Ga", 0.6667, 0.8333, 0.4281], ["Ga", 0.5, 0.0, 0.4281], ["Ga", 0.6667, 0.3333, 0.4281], ["Ga", 0.8333, 0.6667, 0.4281], ["Ga", 0.8333, 0.1667, 0.4281], ["N", 0.1667, 0.6667, 0.4161], ["N", 0.3333, 1.0, 0.4161], ["N", 0.1667, 0.1667, 0.4161], ["N", 0.3333, 0.5, 0.4161], ["N", 0.5, 0.8333, 0.4161], ["N", 0.5, 0.3333, 0.4161], ["N", 0.6667, 0.6667, 0.4161], ["N", 0.8333, 1.0, 0.4161], ["N", 0.6667, 0.1667, 0.4161], ["N", 0.8333, 0.5, 0.4161], ["N", 0.0, 0.8333, 0.4161], ["N", 1.0, 0.3333, 0.4161], ["Ga", 0.1667, 0.6667, 0.3795], ["Ga", 0.3333, 1.0, 0.3795], ["Ga", 0.1667, 0.1667, 0.3795], ["Ga", 0.3333, 0.5, 0.3795], ["Ga", 0.5, 0.8333, 0.3795], ["Ga", 0.5, 0.3333, 0.3795], ["Ga", 0.6667, 0.6667, 0.3795], ["Ga", 0.8333, 1.0, 0.3795], ["Ga", 0.6667, 0.1667, 0.3795], ["Ga", 0.8333, 0.5, 0.3795], ["Ga", 0.0, 0.8333, 0.3795], ["Ga", 1.0, 0.3333, 0.3795], ["N", 0.0, 0.5, 0.3675], ["N", 0.1667, 0.8333, 0.3675], ["N", 0.0, 0.0, 0.3675], ["N", 0.1667, 0.3333, 0.3675], ["N", 0.3333, 0.6667, 0.3675], ["N", 0.3333, 0.1667, 0.3675], ["N", 0.5, 0.5, 0.3675], ["N", 0.6667, 0.8333, 0.3675], ["N", 0.5, 0.0, 0.3675], ["N", 0.6667, 0.3333, 0.3675], ["N", 0.8333, 0.6667, 0.3675], ["N", 0.8333, 0.1667, 0.3675], ["Ga", 0.0, 0.5, 0.3308], ["Ga", 0.1667, 0.8333, 0.3308], ["Ga", 0.0, 0.0, 0.3308], ["Ga", 0.1667, 0.3333, 0.3308], ["Ga", 0.3333, 0.6667, 0.3308], ["Ga", 0.3333, 0.1667, 0.3308], ["Ga", 0.5, 0.5, 0.3308], ["Ga", 0.6667, 0.8333, 0.3308], ["Ga", 0.5, 0.0, 0.3308], ["Ga", 0.6667, 0.3333, 0.3308], ["Ga", 0.8333, 0.6667, 0.3308], ["Ga", 0.8333, 0.1667, 0.3308], ["N", 0.1667, 0.6667, 0.3188], ["N", 0.3333, 1.0, 0.3188], ["N", 0.1667, 0.1667, 0.3188], ["N", 0.3333, 0.5, 0.3188], ["N", 0.5, 0.8333, 0.3188], ["N", 0.5, 0.3333, 0.3188], ["N", 0.6667, 0.6667, 0.3188], ["N", 0.8333, 1.0, 0.3188], ["N", 0.6667, 0.1667, 0.3188], ["N", 0.8333, 0.5, 0.3188], ["N", 0.0, 0.8333, 0.3188], ["N", 1.0, 0.3333, 0.3188], ["H", 0.3333, 1.0, 0.2998], ["H", 0.1667, 0.1667, 0.2998], ["H", 0.3333, 0.5, 0.2998], ["H", 0.5, 0.8333, 0.2998], ["H", 0.6667, 0.6667, 0.2998], ["H", 0.6667, 0.1667, 0.2998], ["H", 0.8333, 0.5, 0.2998], ["H", 0.0, 0.8333, 0.2998], ["H", 1.0, 0.3333, 0.2998], ["Ga", 0.9987, 0.4951, 0.9968], ["Ga", 0.1601, 0.829, 0.9993], ["Ga", 0.0014, 0.9966, 0.0004], ["Ga", 0.1681, 0.3343, 0.9992], ["Ga", 0.3267, 0.6571, 0.0009], ["Ga", 0.3332, 0.1615, 0.0003], ["Ga", 0.5009, 0.4996, 0.0012], ["Ga", 0.6684, 0.8318, 0.0], ["Ga", 0.4944, 0.9976, 1.0], ["Ga", 0.6686, 0.3333, 0.0051], ["Ga", 0.8314, 0.6659, 0.0011], ["Ga", 0.8349, 0.163, 0.9962], ["N", 0.163, 0.6641, 0.0114], ["N", 0.328, 0.9942, 0.0125], ["N", 0.1695, 0.1677, 0.0114], ["N", 0.3343, 0.4959, 0.013], ["N", 0.4978, 0.8313, 0.0105], ["N", 0.4993, 0.331, 0.0122], ["N", 0.6652, 0.6654, 0.0137], ["N", 0.834, 0.9968, 0.0117], ["N", 0.6658, 0.1636, 0.011], ["N", 0.8331, 0.5002, 0.0124], ["N", 0.9968, 0.8294, 0.0129], ["N", 0.9991, 0.3293, 0.011], ["Ga", 0.1654, 0.6663, 0.0479], ["Ga", 0.332, 0.9986, 0.0486], ["Ga", 0.1669, 0.1674, 0.0482], ["Ga", 0.3331, 0.4991, 0.049], ["Ga", 0.4998, 0.8327, 0.048], ["Ga", 0.499, 0.3332, 0.0492], ["Ga", 0.6669, 0.667, 0.0492], ["Ga", 0.8337, 0.9998, 0.0481], ["Ga", 0.6675, 0.1649, 0.0485], ["Ga", 0.8354, 0.5017, 0.049], ["Ga", 0.9999, 0.8332, 0.0488], ["Ga", 0.9997, 0.3328, 0.0474], ["N", 0.0, 0.5, 0.0606], ["N", 0.1667, 0.8333, 0.0606], ["N", 0.0, 0.0, 0.0606], ["N", 0.1667, 0.3333, 0.0606], ["N", 0.3333, 0.6667, 0.0606], ["N", 0.3333, 0.1667, 0.0606], ["N", 0.5, 0.5, 0.0606], ["N", 0.6667, 0.8333, 0.0606], ["N", 0.5, 0.0, 0.0606], ["N", 0.6667, 0.3333, 0.0606], ["N", 0.8333, 0.6667, 0.0606], ["N", 0.8333, 0.1667, 0.0606], ["Ga", 0.0, 0.5, 0.0973], ["Ga", 0.1667, 0.8333, 0.0973], ["Ga", 0.0, 0.0, 0.0973], ["Ga", 0.1667, 0.3333, 0.0973], ["Ga", 0.3333, 0.6667, 0.0973], ["Ga", 0.3333, 0.1667, 0.0973], ["Ga", 0.5, 0.5, 0.0973], ["Ga", 0.6667, 0.8333, 0.0973], ["Ga", 0.5, 0.0, 0.0973], ["Ga", 0.6667, 0.3333, 0.0973], ["Ga", 0.8333, 0.6667, 0.0973], ["Ga", 0.8333, 0.1667, 0.0973], ["N", 0.1667, 0.6667, 0.1092], ["N", 0.3333, 1.0, 0.1092], ["N", 0.1667, 0.1667, 0.1092], ["N", 0.3333, 0.5, 0.1092], ["N", 0.5, 0.8333, 0.1092], ["N", 0.5, 0.3333, 0.1092], ["N", 0.6667, 0.6667, 0.1092], ["N", 0.8333, 1.0, 0.1092], ["N", 0.6667, 0.1667, 0.1092], ["N", 0.8333, 0.5, 0.1092], ["N", 0.0, 0.8333, 0.1092], ["N", 1.0, 0.3333, 0.1092], ["Ga", 0.1667, 0.6667, 0.1459], ["Ga", 0.3333, 1.0, 0.1459], ["Ga", 0.1667, 0.1667, 0.1459], ["Ga", 0.3333, 0.5, 0.1459], ["Ga", 0.5, 0.8333, 0.1459], ["Ga", 0.5, 0.3333, 0.1459], ["Ga", 0.6667, 0.6667, 0.1459], ["Ga", 0.8333, 1.0, 0.1459], ["Ga", 0.6667, 0.1667, 0.1459], ["Ga", 0.8333, 0.5, 0.1459], ["Ga", 0.0, 0.8333, 0.1459], ["Ga", 1.0, 0.3333, 0.1459], ["N", 0.0, 0.5, 0.1579], ["N", 0.1667, 0.8333, 0.1579], ["N", 0.0, 0.0, 0.1579], ["N", 0.1667, 0.3333, 0.1579], ["N", 0.3333, 0.6667, 0.1579], ["N", 0.3333, 0.1667, 0.1579], ["N", 0.5, 0.5, 0.1579], ["N", 0.6667, 0.8333, 0.1579], ["N", 0.5, 0.0, 0.1579], ["N", 0.6667, 0.3333, 0.1579], ["N", 0.8333, 0.6667, 0.1579], ["N", 0.8333, 0.1667, 0.1579], ["Ga", 0.0, 0.5, 0.1945], ["Ga", 0.1667, 0.8333, 0.1945], ["Ga", 0.0, 0.0, 0.1945], ["Ga", 0.1667, 0.3333, 0.1945], ["Ga", 0.3333, 0.6667, 0.1945], ["Ga", 0.3333, 0.1667, 0.1945], ["Ga", 0.5, 0.5, 0.1945], ["Ga", 0.6667, 0.8333, 0.1945], ["Ga", 0.5, 0.0, 0.1945], ["Ga", 0.6667, 0.3333, 0.1945], ["Ga", 0.8333, 0.6667, 0.1945], ["Ga", 0.8333, 0.1667, 0.1945], ["N", 0.1667, 0.6667, 0.2065], ["N", 0.3333, 1.0, 0.2065], ["N", 0.1667, 0.1667, 0.2065], ["N", 0.3333, 0.5, 0.2065], ["N", 0.5, 0.8333, 0.2065], ["N", 0.5, 0.3333, 0.2065], ["N", 0.6667, 0.6667, 0.2065], ["N", 0.8333, 1.0, 0.2065], ["N", 0.6667, 0.1667, 0.2065], ["N", 0.8333, 0.5, 0.2065], ["N", 0.0, 0.8333, 0.2065], ["N", 1.0, 0.3333, 0.2065], ["H", 0.3333, 1.0, 0.2256], ["H", 0.1667, 0.1667, 0.2256], ["H", 0.3333, 0.5, 0.2256], ["H", 0.5, 0.8333, 0.2256], ["H", 0.6667, 0.6667, 0.2256], ["H", 0.6667, 0.1667, 0.2256], ["H", 0.8333, 0.5, 0.2256], ["H", 0.0, 0.8333, 0.2256], ["H", 1.0, 0.3333, 0.2256], ["Sr", 0.4416, 0.3547, 0.9279], ["B", 0.1755, 0.7263, 0.732], ["O", 0.6569, 0.8378, 0.7071], ["Sr", 0.3185, 0.2827, 0.5925], ["O", 0.9325, 0.8203, 0.6372], ["O", 0.4057, 0.7284, 0.714], ["B", 0.5256, 0.7846, 0.6995], ["B", 0.1349, 0.3172, 0.7393], ["O", 0.7963, 0.1397, 0.6232], ["O", 0.0513, 0.896, 0.9289], ["O", 0.2016, 0.8545, 0.6256], ["O", 0.2975, 0.7173, 0.61], ["O", 0.7326, 0.6087, 0.6236], ["Sr", 0.619, 0.5253, 0.8486], ["B", 0.3926, 0.9162, 0.847], ["O", 0.5215, 0.9936, 0.8436], ["B", 0.3383, 0.014, 0.561], ["Sr", 0.012, 0.7175, 0.8423], ["O", 0.963, 0.4814, 0.9648], ["O", 0.4437, 0.1132, 0.9295], ["O", 0.4424, 0.659, 0.755], ["B", 0.3448, 0.3068, 0.8269], ["B", 0.8836, 0.4544, 0.6404], ["O", 0.9077, 0.7759, 0.5952], ["O", 0.5641, 0.5444, 0.8929], ["O", 0.5481, 0.9875, 0.7553], ["O", 0.1169, 0.7576, 0.7155], ["O", 0.2397, 0.1831, 0.8161], ["O", 0.8224, 0.1205, 0.9641], ["O", 0.8523, 0.3996, 0.8976], ["O", 0.557, 0.3768, 0.6097], ["O", 0.6442, 0.7718, 0.9663], ["Sr", 0.6831, 0.8707, 0.7522], ["O", 0.161, 0.2842, 0.7605], ["B", 0.0735, 0.9101, 0.9537], ["O", 0.2022, 0.0639, 0.8553], ["B", 0.8403, 0.514, 0.5602], ["O", 0.9379, 0.899, 0.5575], ["O", 0.4043, 0.8715, 0.6442], ["O", 0.1265, 0.2914, 0.5596], ["B", 0.1736, 0.0559, 0.8297], ["O", 0.95, 0.3748, 0.6374], ["B", 0.6625, 0.6563, 0.9656], ["O", 0.2655, 0.8402, 0.8525], ["Sr", 0.1956, 0.9087, 0.8951], ["O", 0.3334, 0.1387, 0.5585], ["O", 0.3603, 0.0756, 0.6066], ["Sr", 0.9958, 0.1495, 0.9384], ["B", 0.723, 0.328, 0.9094], ["O", 0.4299, 0.7166, 0.815], ["Sr", 0.7692, 0.9377, 0.6649], ["O", 0.3011, 0.6123, 0.9674], ["O", 0.8353, 0.6466, 0.5576], ["O", 0.3345, 0.6331, 0.5574], ["B", 0.0801, 0.6648, 0.7841], ["O", 0.3796, 0.3014, 0.8522], ["Sr", 0.0775, 0.7789, 0.6696], ["B", 0.3038, 0.816, 0.6258], ["B", 0.8674, 0.0825, 0.6069], ["B", 0.8525, 0.7256, 0.6183], ["O", 0.714, 0.3931, 0.5595], ["O", 0.4411, 0.4834, 0.5594], ["B", 0.2769, 0.4927, 0.9538], ["O", 0.3314, 0.5111, 0.9309], ["O", 0.8189, 0.5099, 0.8614], ["B", 0.4288, 0.089, 0.9552], ["B", 0.3743, 0.6895, 0.7384], ["O", 0.2466, 0.6784, 0.6691], ["B", 0.4109, 0.7097, 0.6012], ["B", 0.9981, 0.9569, 0.6259], ["Sr", 0.2897, 0.5134, 0.7895], ["O", 0.5468, 0.5229, 0.9669], ["O", 0.9419, 0.8524, 0.8742], ["B", 0.8974, 0.7803, 0.5698], ["O", 0.1014, 0.585, 0.7979], ["B", 0.6798, 0.4661, 0.6187], ["O", 0.8319, 0.8604, 0.7855], ["B", 0.2396, 0.9888, 0.6167], ["B", 0.3945, 0.5683, 0.5691], ["B", 0.8783, 0.2299, 0.6422], ["Sr", 0.6626, 0.9839, 0.8776], ["B", 0.8965, 0.5201, 0.8819], ["O", 0.6123, 0.7835, 0.9054], ["O", 0.9671, 0.5283, 0.5582], ["O", 0.5377, 0.8296, 0.6], ["O", 0.9936, 0.1908, 0.5953], ["Sr", 0.1154, 0.9999, 0.7734], ["O", 0.4664, 0.9985, 0.9653], ["O", 0.3402, 0.0207, 0.7611], ["O", 0.4723, 0.0282, 0.5594], ["O", 0.648, 0.1803, 0.904], ["Sr", 0.9215, 0.6022, 0.9352], ["O", 0.3806, 0.1665, 0.9668], ["B", 0.8185, 0.7713, 0.8016], ["O", 0.9029, 0.0386, 0.8934], ["O", 0.2425, 0.6809, 0.7456], ["Sr", 0.6199, 0.1901, 0.595], ["O", 0.4622, 0.9464, 0.9047], ["O", 0.795, 0.6728, 0.9667], ["O", 0.0148, 0.6404, 0.8885], ["O", 0.6777, 0.3914, 0.9245], ["O", 0.9454, 0.9566, 0.7354], ["O", 0.7981, 0.6768, 0.8169], ["O", 0.1114, 0.3567, 0.7187], ["O", 0.1999, 0.3575, 0.9645], ["B", 0.586, 0.6631, 0.899], ["O", 0.2196, 0.8868, 0.5585], ["Sr", 0.0666, 0.4401, 0.6793], ["B", 0.5142, 0.7422, 0.8325], ["O", 0.3978, 0.5811, 0.5954], ["B", 0.4449, 0.0052, 0.7586], ["O", 0.6297, 0.806, 0.5609], ["O", 0.9103, 0.007, 0.6251], ["O", 0.7764, 0.4189, 0.6231], ["O", 0.5999, 0.7609, 0.8499], ["O", 0.4136, 0.4277, 0.8151], ["B", 0.9255, 0.945, 0.8845], ["B", 0.6493, 0.874, 0.583], ["B", 0.3, 0.1861, 0.8679], ["O", 0.5018, 0.7938, 0.6739], ["Sr", 0.4668, 0.7899, 0.9398], ["O", 0.0406, 0.9998, 0.9668], ["O", 0.9642, 0.9161, 0.6895], ["O", 0.9241, 0.5447, 0.6593], ["O", 0.0578, 0.7455, 0.7706], ["O", 0.3137, 0.1834, 0.8922], ["O", 0.0915, 0.9381, 0.8178], ["B", 0.5181, 0.0784, 0.9129], ["O", 0.8748, 0.2072, 0.5593], ["O", 0.7716, 0.9862, 0.5892], ["B", 0.3769, 0.7742, 0.6633], ["B", 0.9552, 0.9353, 0.7126], ["B", 0.9956, 0.2306, 0.5708], ["O", 0.1297, 0.8362, 0.9654], ["O", 0.8932, 0.1894, 0.665], ["O", 0.1373, 0.0299, 0.6203]]}, "structure_after_r2scan": {"lattice_angstrom": [[9.567, 5.524, 0.0], [-9.567, 5.524, 0.0], [0.0, 0.0, 53.407]], "sites_fractional": [["Ga", 0.0016, 0.5041, 0.5249], ["Ga", 0.1738, 0.8378, 0.5255], ["Ga", 0.9953, 0.9879, 0.5262], ["Ga", 0.1613, 0.3298, 0.526], ["Ga", 0.3345, 0.665, 0.5244], ["Ga", 0.3319, 0.1658, 0.5243], ["Ga", 0.493, 0.4993, 0.5263], ["Ga", 0.6667, 0.8368, 0.5273], ["Ga", 0.4999, 0.0031, 0.5255], ["Ga", 0.6698, 0.3385, 0.5255], ["Ga", 0.833, 0.6681, 0.5218], ["Ga", 0.8402, 0.1722, 0.5264], ["N", 0.1693, 0.6692, 0.5137], ["N", 0.3367, 0.0034, 0.5115], ["N", 0.1611, 0.1608, 0.5143], ["N", 0.3276, 0.4939, 0.5125], ["N", 0.5018, 0.8369, 0.5138], ["N", 0.5008, 0.3361, 0.5144], ["N", 0.6629, 0.6675, 0.5144], ["N", 0.8346, 0.001, 0.5145], ["N", 0.6709, 0.1703, 0.5148], ["N", 0.8332, 0.5013, 0.5117], ["N", 0.0042, 0.8302, 0.5122], ["N", 0.0013, 0.3384, 0.5131], ["Ga", 0.1669, 0.6673, 0.477], ["Ga", 0.3338, 0.0002, 0.4761], ["Ga", 0.1655, 0.1657, 0.4773], ["Ga", 0.332, 0.4986, 0.4766], ["Ga", 0.5006, 0.8344, 0.4772], ["Ga", 0.5004, 0.3341, 0.4772], ["Ga", 0.665, 0.6669, 0.4771], ["Ga", 0.8334, 0.0001, 0.4775], ["Ga", 0.6674, 0.1671, 0.4775], ["Ga", 0.8335, 0.4997, 0.476], ["Ga", 0.0018, 0.8339, 0.4762], ["Ga", 0.0005, 0.3342, 0.4769], ["N", 0.0, 0.5, 0.4647], ["N", 0.1667, 0.8333, 0.4647], ["N", 0.0, 0.0, 0.4647], ["N", 0.1667, 0.3333, 0.4647], ["N", 0.3333, 0.6667, 0.4647], ["N", 0.3333, 0.1667, 0.4647], ["N", 0.5, 0.5, 0.4647], ["N", 0.6667, 0.8333, 0.4647], ["N", 0.5, 0.0, 0.4647], ["N", 0.6667, 0.3333, 0.4647], ["N", 0.8333, 0.6667, 0.4647], ["N", 0.8333, 0.1667, 0.4647], ["Ga", 0.0, 0.5, 0.4281], ["Ga", 0.1667, 0.8333, 0.4281], ["Ga", 0.0, 0.0, 0.4281], ["Ga", 0.1667, 0.3333, 0.4281], ["Ga", 0.3333, 0.6667, 0.4281], ["Ga", 0.3333, 0.1667, 0.4281], ["Ga", 0.5, 0.5, 0.4281], ["Ga", 0.6667, 0.8333, 0.4281], ["Ga", 0.5, 0.0, 0.4281], ["Ga", 0.6667, 0.3333, 0.4281], ["Ga", 0.8333, 0.6667, 0.4281], ["Ga", 0.8333, 0.1667, 0.4281], ["N", 0.1667, 0.6667, 0.4161], ["N", 0.3333, 1.0, 0.4161], ["N", 0.1667, 0.1667, 0.4161], ["N", 0.3333, 0.5, 0.4161], ["N", 0.5, 0.8333, 0.4161], ["N", 0.5, 0.3333, 0.4161], ["N", 0.6667, 0.6667, 0.4161], ["N", 0.8333, 1.0, 0.4161], ["N", 0.6667, 0.1667, 0.4161], ["N", 0.8333, 0.5, 0.4161], ["N", 0.0, 0.8333, 0.4161], ["N", 1.0, 0.3333, 0.4161], ["Ga", 0.1667, 0.6667, 0.3795], ["Ga", 0.3333, 1.0, 0.3795], ["Ga", 0.1667, 0.1667, 0.3795], ["Ga", 0.3333, 0.5, 0.3795], ["Ga", 0.5, 0.8333, 0.3795], ["Ga", 0.5, 0.3333, 0.3795], ["Ga", 0.6667, 0.6667, 0.3795], ["Ga", 0.8333, 1.0, 0.3795], ["Ga", 0.6667, 0.1667, 0.3795], ["Ga", 0.8333, 0.5, 0.3795], ["Ga", 0.0, 0.8333, 0.3795], ["Ga", 1.0, 0.3333, 0.3795], ["N", 0.0, 0.5, 0.3675], ["N", 0.1667, 0.8333, 0.3675], ["N", 0.0, 0.0, 0.3675], ["N", 0.1667, 0.3333, 0.3675], ["N", 0.3333, 0.6667, 0.3675], ["N", 0.3333, 0.1667, 0.3675], ["N", 0.5, 0.5, 0.3675], ["N", 0.6667, 0.8333, 0.3675], ["N", 0.5, 0.0, 0.3675], ["N", 0.6667, 0.3333, 0.3675], ["N", 0.8333, 0.6667, 0.3675], ["N", 0.8333, 0.1667, 0.3675], ["Ga", 0.0, 0.5, 0.3308], ["Ga", 0.1667, 0.8333, 0.3308], ["Ga", 0.0, 0.0, 0.3308], ["Ga", 0.1667, 0.3333, 0.3308], ["Ga", 0.3333, 0.6667, 0.3308], ["Ga", 0.3333, 0.1667, 0.3308], ["Ga", 0.5, 0.5, 0.3308], ["Ga", 0.6667, 0.8333, 0.3308], ["Ga", 0.5, 0.0, 0.3308], ["Ga", 0.6667, 0.3333, 0.3308], ["Ga", 0.8333, 0.6667, 0.3308], ["Ga", 0.8333, 0.1667, 0.3308], ["N", 0.1667, 0.6667, 0.3188], ["N", 0.3333, 1.0, 0.3188], ["N", 0.1667, 0.1667, 0.3188], ["N", 0.3333, 0.5, 0.3188], ["N", 0.5, 0.8333, 0.3188], ["N", 0.5, 0.3333, 0.3188], ["N", 0.6667, 0.6667, 0.3188], ["N", 0.8333, 1.0, 0.3188], ["N", 0.6667, 0.1667, 0.3188], ["N", 0.8333, 0.5, 0.3188], ["N", 0.0, 0.8333, 0.3188], ["N", 1.0, 0.3333, 0.3188], ["H", 0.3333, 1.0, 0.2998], ["H", 0.1667, 0.1667, 0.2998], ["H", 0.3333, 0.5, 0.2998], ["H", 0.5, 0.8333, 0.2998], ["H", 0.6667, 0.6667, 0.2998], ["H", 0.6667, 0.1667, 0.2998], ["H", 0.8333, 0.5, 0.2998], ["H", 0.0, 0.8333, 0.2998], ["H", 1.0, 0.3333, 0.2998], ["Ga", 0.9986, 0.4971, 0.9967], ["Ga", 0.1606, 0.8313, 0.9993], ["Ga", 0.0022, 0.9988, 0.0004], ["Ga", 0.1699, 0.3379, 0.9992], ["Ga", 0.3272, 0.6597, 0.0009], ["Ga", 0.3336, 0.164, 0.0006], ["Ga", 0.5023, 0.501, 0.0012], ["Ga", 0.6687, 0.8332, 0.0003], ["Ga", 0.4947, 0.0001, 0.0002], ["Ga", 0.6694, 0.335, 0.0055], ["Ga", 0.8325, 0.6677, 0.0012], ["Ga", 0.835, 0.1645, 0.9965], ["N", 0.1637, 0.6664, 0.0114], ["N", 0.3282, 0.9962, 0.0126], ["N", 0.1699, 0.1703, 0.0114], ["N", 0.336, 0.4988, 0.0128], ["N", 0.4985, 0.8334, 0.0105], ["N", 0.5, 0.3329, 0.0124], ["N", 0.6662, 0.667, 0.0137], ["N", 0.8347, 0.9983, 0.0117], ["N", 0.6664, 0.1651, 0.0112], ["N", 0.8342, 0.502, 0.0123], ["N", 0.9976, 0.8316, 0.0129], ["N", 0.0002, 0.3318, 0.0109], ["Ga", 0.1654, 0.6666, 0.0479], ["Ga", 0.3319, 0.9988, 0.0487], ["Ga", 0.1669, 0.1678, 0.0482], ["Ga", 0.3331, 0.4993, 0.0489], ["Ga", 0.4998, 0.833, 0.0481], ["Ga", 0.4989, 0.3335, 0.0493], ["Ga", 0.667, 0.6672, 0.0493], ["Ga", 0.8338, 0.0, 0.0481], ["Ga", 0.6675, 0.165, 0.0486], ["Ga", 0.8357, 0.5021, 0.049], ["Ga", 1.0, 0.8334, 0.0488], ["Ga", 0.9999, 0.3332, 0.0474], ["N", 0.0, 0.5, 0.0606], ["N", 0.1667, 0.8333, 0.0606], ["N", 0.0, 0.0, 0.0606], ["N", 0.1667, 0.3333, 0.0606], ["N", 0.3333, 0.6667, 0.0606], ["N", 0.3333, 0.1667, 0.0606], ["N", 0.5, 0.5, 0.0606], ["N", 0.6667, 0.8333, 0.0606], ["N", 0.5, 0.0, 0.0606], ["N", 0.6667, 0.3333, 0.0606], ["N", 0.8333, 0.6667, 0.0606], ["N", 0.8333, 0.1667, 0.0606], ["Ga", 0.0, 0.5, 0.0973], ["Ga", 0.1667, 0.8333, 0.0973], ["Ga", 0.0, 0.0, 0.0973], ["Ga", 0.1667, 0.3333, 0.0973], ["Ga", 0.3333, 0.6667, 0.0973], ["Ga", 0.3333, 0.1667, 0.0973], ["Ga", 0.5, 0.5, 0.0973], ["Ga", 0.6667, 0.8333, 0.0973], ["Ga", 0.5, 0.0, 0.0973], ["Ga", 0.6667, 0.3333, 0.0973], ["Ga", 0.8333, 0.6667, 0.0973], ["Ga", 0.8333, 0.1667, 0.0973], ["N", 0.1667, 0.6667, 0.1092], ["N", 0.3333, 1.0, 0.1092], ["N", 0.1667, 0.1667, 0.1092], ["N", 0.3333, 0.5, 0.1092], ["N", 0.5, 0.8333, 0.1092], ["N", 0.5, 0.3333, 0.1092], ["N", 0.6667, 0.6667, 0.1092], ["N", 0.8333, 1.0, 0.1092], ["N", 0.6667, 0.1667, 0.1092], ["N", 0.8333, 0.5, 0.1092], ["N", 0.0, 0.8333, 0.1092], ["N", 1.0, 0.3333, 0.1092], ["Ga", 0.1667, 0.6667, 0.1459], ["Ga", 0.3333, 1.0, 0.1459], ["Ga", 0.1667, 0.1667, 0.1459], ["Ga", 0.3333, 0.5, 0.1459], ["Ga", 0.5, 0.8333, 0.1459], ["Ga", 0.5, 0.3333, 0.1459], ["Ga", 0.6667, 0.6667, 0.1459], ["Ga", 0.8333, 1.0, 0.1459], ["Ga", 0.6667, 0.1667, 0.1459], ["Ga", 0.8333, 0.5, 0.1459], ["Ga", 0.0, 0.8333, 0.1459], ["Ga", 1.0, 0.3333, 0.1459], ["N", 0.0, 0.5, 0.1579], ["N", 0.1667, 0.8333, 0.1579], ["N", 0.0, 0.0, 0.1579], ["N", 0.1667, 0.3333, 0.1579], ["N", 0.3333, 0.6667, 0.1579], ["N", 0.3333, 0.1667, 0.1579], ["N", 0.5, 0.5, 0.1579], ["N", 0.6667, 0.8333, 0.1579], ["N", 0.5, 0.0, 0.1579], ["N", 0.6667, 0.3333, 0.1579], ["N", 0.8333, 0.6667, 0.1579], ["N", 0.8333, 0.1667, 0.1579], ["Ga", 0.0, 0.5, 0.1945], ["Ga", 0.1667, 0.8333, 0.1945], ["Ga", 0.0, 0.0, 0.1945], ["Ga", 0.1667, 0.3333, 0.1945], ["Ga", 0.3333, 0.6667, 0.1945], ["Ga", 0.3333, 0.1667, 0.1945], ["Ga", 0.5, 0.5, 0.1945], ["Ga", 0.6667, 0.8333, 0.1945], ["Ga", 0.5, 0.0, 0.1945], ["Ga", 0.6667, 0.3333, 0.1945], ["Ga", 0.8333, 0.6667, 0.1945], ["Ga", 0.8333, 0.1667, 0.1945], ["N", 0.1667, 0.6667, 0.2065], ["N", 0.3333, 1.0, 0.2065], ["N", 0.1667, 0.1667, 0.2065], ["N", 0.3333, 0.5, 0.2065], ["N", 0.5, 0.8333, 0.2065], ["N", 0.5, 0.3333, 0.2065], ["N", 0.6667, 0.6667, 0.2065], ["N", 0.8333, 1.0, 0.2065], ["N", 0.6667, 0.1667, 0.2065], ["N", 0.8333, 0.5, 0.2065], ["N", 0.0, 0.8333, 0.2065], ["N", 1.0, 0.3333, 0.2065], ["H", 0.3333, 1.0, 0.2256], ["H", 0.1667, 0.1667, 0.2256], ["H", 0.3333, 0.5, 0.2256], ["H", 0.5, 0.8333, 0.2256], ["H", 0.6667, 0.6667, 0.2256], ["H", 0.6667, 0.1667, 0.2256], ["H", 0.8333, 0.5, 0.2256], ["H", 0.0, 0.8333, 0.2256], ["H", 1.0, 0.3333, 0.2256], ["Sr", 0.4515, 0.3684, 0.927], ["B", 0.1175, 0.6688, 0.7362], ["O", 0.6574, 0.8761, 0.7127], ["Sr", 0.3234, 0.2863, 0.5924], ["O", 0.9425, 0.8294, 0.6377], ["O", 0.4049, 0.7728, 0.7175], ["B", 0.5278, 0.818, 0.7039], ["B", 0.1384, 0.3427, 0.7418], ["O", 0.804, 0.1452, 0.6245], ["O", 0.0683, 0.9143, 0.9285], ["O", 0.2178, 0.8685, 0.6295], ["O", 0.3099, 0.7371, 0.6096], ["O", 0.746, 0.6193, 0.6223], ["Sr", 0.6383, 0.5541, 0.8476], ["B", 0.4074, 0.9238, 0.8479], ["O", 0.5344, 0.0085, 0.844], ["B", 0.3403, 0.0162, 0.561], ["Sr", 0.0363, 0.7479, 0.8413], ["O", 0.9671, 0.4892, 0.9645], ["O", 0.4705, 0.1418, 0.9309], ["O", 0.4425, 0.6687, 0.7538], ["B", 0.3613, 0.3334, 0.8268], ["B", 0.8915, 0.4636, 0.639], ["O", 0.9316, 0.7856, 0.5956], ["O", 0.5606, 0.5606, 0.8904], ["O", 0.5245, 0.0079, 0.7615], ["O", 0.074, 0.6608, 0.7135], ["O", 0.2554, 0.2107, 0.8157], ["O", 0.8236, 0.1261, 0.9642], ["O", 0.8655, 0.4207, 0.8947], ["O", 0.5637, 0.3861, 0.6099], ["O", 0.6468, 0.7745, 0.9663], ["Sr", 0.6607, 0.8902, 0.7581], ["O", 0.1667, 0.3244, 0.7641], ["B", 0.082, 0.9219, 0.9536], ["O", 0.2452, 0.0772, 0.8518], ["B", 0.8446, 0.5166, 0.5606], ["O", 0.951, 0.9051, 0.5579], ["O", 0.4234, 0.8765, 0.645], ["O", 0.127, 0.2924, 0.5599], ["B", 0.2032, 0.0778, 0.8273], ["O", 0.9575, 0.3833, 0.6379], ["B", 0.6656, 0.6593, 0.9656], ["O", 0.2828, 0.8361, 0.8534], ["Sr", 0.2139, 0.9218, 0.8953], ["O", 0.3333, 0.14, 0.5588], ["O", 0.3688, 0.0798, 0.607], ["Sr", 0.0022, 0.1623, 0.9393], ["B", 0.7363, 0.3528, 0.9065], ["O", 0.5221, 0.7791, 0.8054], ["Sr", 0.7689, 0.9551, 0.667], ["O", 0.3065, 0.6211, 0.9672], ["O", 0.8442, 0.6518, 0.5583], ["O", 0.3454, 0.6448, 0.5576], ["B", 0.0847, 0.6715, 0.7793], ["O", 0.4062, 0.3207, 0.8508], ["Sr", 0.077, 0.7794, 0.6722], ["B", 0.3185, 0.8281, 0.6273], ["B", 0.8811, 0.0886, 0.6097], ["B", 0.869, 0.7363, 0.6181], ["O", 0.7164, 0.3974, 0.5596], ["O", 0.4468, 0.491, 0.5601], ["B", 0.2828, 0.5016, 0.9537], ["O", 0.339, 0.5204, 0.9308], ["O", 0.8384, 0.5418, 0.8597], ["B", 0.4377, 0.1012, 0.9557], ["B", 0.3625, 0.6967, 0.739], ["O", 0.2549, 0.6905, 0.6699], ["B", 0.4234, 0.7311, 0.6003], ["B", 0.013, 0.9703, 0.6288], ["Sr", 0.3108, 0.5551, 0.7901], ["O", 0.5504, 0.5255, 0.9669], ["O", 0.9806, 0.8931, 0.873], ["B", 0.9124, 0.7872, 0.5702], ["O", 0.118, 0.6476, 0.8002], ["B", 0.6899, 0.4761, 0.6177], ["O", 0.8562, 0.9122, 0.7878], ["B", 0.2512, 0.9972, 0.6186], ["B", 0.4055, 0.5809, 0.5697], ["B", 0.8798, 0.2398, 0.6436], ["Sr", 0.6795, 0.0092, 0.8786], ["B", 0.9128, 0.5462, 0.8804], ["O", 0.6153, 0.7993, 0.9046], ["O", 0.969, 0.5255, 0.5584], ["O", 0.5468, 0.8537, 0.5982], ["O", 0.001, 0.1959, 0.5964], ["Sr", 0.1232, 0.0751, 0.774], ["O", 0.4692, 0.0055, 0.9655], ["O", 0.3132, 0.0382, 0.7613], ["O", 0.4753, 0.0336, 0.5593], ["O", 0.6627, 0.2036, 0.9029], ["Sr", 0.9342, 0.6186, 0.9353], ["O", 0.3808, 0.1713, 0.9671], ["B", 0.844, 0.8158, 0.8021], ["O", 0.9167, 0.0573, 0.8941], ["O", 0.2236, 0.6514, 0.7469], ["Sr", 0.6245, 0.1953, 0.5949], ["O", 0.4776, 0.9695, 0.9055], ["O", 0.7983, 0.6767, 0.9667], ["O", 0.0301, 0.6641, 0.888], ["O", 0.6905, 0.4211, 0.9202], ["O", 0.962, 0.9935, 0.7371], ["O", 0.8232, 0.7129, 0.8154], ["O", 0.1101, 0.3604, 0.72], ["O", 0.2042, 0.3661, 0.9644], ["B", 0.5848, 0.6783, 0.8976], ["O", 0.2229, 0.8883, 0.5585], ["Sr", 0.0586, 0.4591, 0.6825], ["B", 0.5795, 0.7962, 0.8264], ["O", 0.4154, 0.6034, 0.5956], ["B", 0.4195, 0.0238, 0.7614], ["O", 0.649, 0.8242, 0.5612], ["O", 0.9356, 0.0325, 0.6302], ["O", 0.7853, 0.4262, 0.6216], ["O", 0.6376, 0.8016, 0.8472], ["O", 0.421, 0.458, 0.8161], ["B", 0.9506, 0.9735, 0.8844], ["B", 0.6663, 0.8858, 0.5838], ["B", 0.3333, 0.1994, 0.8656], ["O", 0.5082, 0.8077, 0.6779], ["Sr", 0.4752, 0.8028, 0.9404], ["O", 0.0434, 0.0067, 0.9668], ["O", 0.9589, 0.9216, 0.6922], ["O", 0.9278, 0.5565, 0.6575], ["O", 0.0445, 0.6916, 0.7578], ["O", 0.342, 0.1932, 0.89], ["O", 0.1179, 0.964, 0.8146], ["B", 0.536, 0.103, 0.9132], ["O", 0.872, 0.1945, 0.5604], ["O", 0.7911, 0.9747, 0.594], ["B", 0.3866, 0.784, 0.665], ["B", 0.9586, 0.9569, 0.7147], ["B", 0.9972, 0.228, 0.5717], ["O", 0.1315, 0.842, 0.9653], ["O", 0.8815, 0.2038, 0.6675], ["O", 0.1514, 0.0406, 0.6225]]}, "definitions": "The barrier for holes is the channel's valence edge less the insulator's, and that for electrons is the insulator's conduction edge less the channel's. By our own rule, the glass's valence edge passes over one filled level for every 20 anions, which in oxides usually puts it 0.2 to 0.7 eV under the highest, and with nitrogen can put it further. Its conduction edge passes over up to as many empty levels that are spread over fewer than ten atoms.", "run_times": ["r²SCAN and HSE06 on the channel's crystal (4 atoms): 11 s on 16 vCPUs (Intel Xeon).", "melt, quench and vibrations of the glass with PET-MAD, 6 runs (122 atoms): 3,415 to 3,608 s each on 4 vCPUs (AMD EPYC).", "r²SCAN relaxation of the glass in the DFT code, 6 runs (122 atoms): 306 to 1,105 s each on 16 vCPUs (AMD EPYC, Intel Xeon).", "levels of the glass in the DFT code, once with HSE06 and twice with dielectric-dependent PBE0, 6 runs (122 atoms): 267 to 363 s each on 16 vCPUs (AMD EPYC).", "melt and quench of the insulator on the channel with PET-MAD, 10 runs (304 atoms): 1,252 to 2,907 s each on 16 vCPUs (AMD EPYC).", "r²SCAN relaxation of the stack in the DFT code, 10 runs (394 atoms): 636 to 1,874 s each on 16 vCPUs (Intel Xeon)."]}